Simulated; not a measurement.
{"formula": "BaCuAgSn2", "space_group": "I-4m2", "property": "electric field gradients and quadrupole couplings", "method": {"name": "r²SCAN", "program": "dft", "known_error": "In our tests on 74 crystals, 83 quadrupole couplings of various elements lay typically 10% from the measured ones, and within 25% four times in five, though small ones can be far off."}, "notes": ["The gradients are for atoms at rest. Vzz is the tensor's principal value of largest size. A coupling is the size of eQVzz/h, for the isotope's tabulated quadrupole moment Q (Stone, IAEA, INDC(NDS)-0833, 2021).", "Spin–orbit coupling is left out, which can move the gradients at and beside Sn. In our tests it moved some heavy elements' by next to nothing, and Bi's in Bi₂Se₃ by over half."], "caution": "Some of these results are doubtful; see the notes after them.", "structure": {"cell": {"a": 4.768, "c": 11.242}, "sites": [["Ba", "2a", 0, 0, 0], ["Cu", "2c", 0, 0.5, 0.25], ["Ag", "2d", 0, 0.5, 0.75], ["Sn", "4e", 0, 0, 0.3691]], "relaxed_in": "r²SCAN", "starting_structure": "a calculated one from the Alexandria database"}, "values": {"sites": {"Ba": {"Vzz_1e21_V_per_m2": 1.26, "asymmetry": 0.0, "isotope": "137Ba", "quadrupole_coupling_size_MHz": 7.21, "highest_NQR_line_MHz": 3.61}, "Cu": {"Vzz_1e21_V_per_m2": -0.56, "asymmetry": 0.0, "Vzz_axis": "along c", "isotope": "63Cu", "quadrupole_coupling_size_MHz": 2.96, "highest_NQR_line_MHz": 1.48}, "Ag": {"Vzz_1e21_V_per_m2": -0.91, "asymmetry": 0.0}, "Sn": {"Vzz_1e21_V_per_m2": 10.9, "asymmetry": 0.05}}}, "ground_state": {"method": "r²SCAN", "program": "dft", "energy_above_hull_meV_per_atom": 52, "magnetic_order": "none"}, "notes_on_the_results": {"notes": ["At Cu, a coarser mesh of k-points changes the gradient by 8%.", "By Löwdin's projections, Cu's d orbitals hold 9.77 electrons, and dxy + dx²−y² − (dxz + dyz)/2 − dz² is 0.00, with z along the axis of Vzz. These counts move charge from anions to cations, so they compare only between sites with like neighbours, and to about 0.03 electron. A positive imbalance makes Vzz more positive, but uneven p orbitals, which aren't counted, often outweigh it.", "At Ba, Ag and Sn, a coarser mesh of k-points may change the gradient by up to a quarter, or by 0.04 × 10²¹ V/m² where it is small."]}, "run_times": {"this_property": ["r²SCAN single point with electric field gradients, 2 runs (5 atoms): 33 s (1,600 k-points) and 42 s (3,200 k-points) on 4 vCPUs (AMD EPYC).", "r²SCAN single point (5 atoms, 864 k-points): 28 s on 4 vCPUs (AMD EPYC).", "Together these used 6.9 vCPU-minutes."]}}